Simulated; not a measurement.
{"formula": "Ca2Ag3Al2", "space_group": "C2/m", "property": "electric field gradients and quadrupole couplings", "method": {"name": "r²SCAN", "program": "dft", "known_error": "In our tests on 74 crystals, 83 quadrupole couplings of various elements lay typically 10% from the measured ones, and within 25% four times in five, though small ones can be far off."}, "notes": ["The gradients are for atoms at rest. Vzz is the tensor's principal value of largest size. A coupling is the size of eQVzz/h, for the isotope's tabulated quadrupole moment Q (Stone, IAEA, INDC(NDS)-0833, 2021). A site's number counts its element's sites in the structure's order."], "caution": "Some of these results are doubtful; see the notes after them.", "values": {"sites": {"Ca": {"Vzz_1e21_V_per_m2": 1.48, "asymmetry": 0.77, "isotope": "43Ca", "quadrupole_coupling_size_MHz": 1.46, "highest_NQR_line_MHz": 0.293}, "Ag1": {"Vzz_1e21_V_per_m2": 10.6, "asymmetry": 0.35}, "Ag2": {"Vzz_1e21_V_per_m2": 6.51, "asymmetry": 0.8}, "Al": {"Vzz_1e21_V_per_m2": -0.68, "asymmetry": 0.32, "Vzz_axis": "along b", "isotope": "27Al", "quadrupole_coupling_size_MHz": 2.4, "highest_NQR_line_MHz": 0.706}}}, "structure": {"cell": {"a": 10.956, "b": 4.34, "c": 7.242, "beta": 116.44}, "sites": [["Ca", "4i", 0.3574, 0, 0.24], ["Ag", "2a", 0, 0, 0], ["Ag", "4i", 0.1367, 0, 0.4358], ["Al", "4i", 0.3673, 0, 0.7907]], "relaxed_in": "r²SCAN", "starting_structure": "a calculated one from the Alexandria database"}, "ground_state": {"method": "r²SCAN", "program": "dft", "energy_above_hull_meV_per_atom": 64, "magnetic_order": "none"}, "notes_on_the_results": {"notes": ["By Löwdin's projections, Al's p orbital along the axis of Vzz holds 0.95 electrons, and the two across it 0.95 each on average. These counts move charge from anions to cations, so they compare only between sites with like neighbours, and to about 0.03 electron. In our tests an imbalance of under 0.2 electron followed the gradient poorly.", "At Ca, Ag1 and Ag2, a coarser mesh of k-points may change the gradient by up to a quarter, or by 0.04 × 10²¹ V/m² where it is small."]}, "run_times": {"this_property": ["r²SCAN single point with electric field gradients, 2 runs (7 atoms): 14 s (1,323 k-points) and 23 s (2,800 k-points) on 16 vCPUs (AMD EPYC).", "r²SCAN single point (7 atoms, 672 k-points): 12 s on 16 vCPUs (AMD EPYC).", "Together these used 13 vCPU-minutes."]}}